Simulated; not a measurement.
{"formula": "BaSb2Cl12", "space_group": "P1", "property": "relaxed structure and formation energy", "method": {"name": "r²SCAN+rVV10", "program": "dft", "known_error": "On layered crystals in our tests, it missed measured formation enthalpies by 0.08 eV per atom and volumes by 1.9% on average. Its competing phases and elements may have used any of our builds. Put on one zero, their energies agreed within 0.13 meV per atom in nine of ten, but about one magnetic run in fifty ended in another state."}, "notes": ["The values with spin–orbit coupling rest on a further run, with no atom moved. All the others leave it out.", "The hull is built from a list of measured and predicted phases of these elements, in the same method. Most of those were relaxed by a learned potential and then loosely by DFT, which in a few left the potential's cell as it was.", "A label such as Sb1 counts that element's sites, in the structure's order.", "The formation energy is relative to bcc Ba, rhombohedral Sb and Cl₂ molecules.", "Our list of phases has no other structure of this formula, so none was compared.", "The gap of a halide in r²SCAN+rVV10 is typically 25 to 35% too narrow, by our tests."], "caution": "Some of these results are doubtful; see the notes after them.", "values": {"formation_energy_eV_per_atom": -1.329, "energy_above_hull_meV_per_atom": 3, "cohesive_energy_eV_per_atom": 2.9, "band_gap_eV": 1.78, "gap_is_direct": false, "least_direct_gap_eV": 1.94, "density_g_per_cm3": 3.17, "volume_Å3_per_atom": 28.12, "magnetic_order": "none", "formation_energy_with_spin_orbit_eV_per_atom": -1.325, "band_gap_with_spin_orbit_eV": 1.78, "least_direct_gap_with_spin_orbit_eV": 1.94, "dimensions_of_bonding": 2, "is_polar": true, "nearest_neighbours_Å": {"Sb–Cl": 2.32, "Ba–Cl": 3.09}, "neighbours": {"Ba": "9 Cl at 3.09 to 3.45 Å", "Sb1 and Sb2": "6 Cl at 2.32 to 2.54 Å [SbCl₆ octahedron, angles 83 to 97°]", "Cl1, Cl5, Cl6, Cl10 and Cl12": "1 Sb at 2.32 to 2.34 Å", "Cl2 and Cl7": "1 Sb at 2.44 to 2.54 Å and 2 Ba at 3.27 to 3.45 Å", "Cl3, Cl4, Cl8, Cl9 and Cl11": "1 Sb at 2.39 to 2.47 Å and 1 Ba at 3.09 to 3.26 Å"}, "lowest_mixture_of_other_formulas": [{"formula": "SbCl5", "space_group": "P2_1/c", "share_of_atoms": 0.8, "formation_energy_eV_per_atom": -0.907, "structure_is_from": "the Materials Project"}, {"formula": "BaCl2", "space_group": "Pnma", "share_of_atoms": 0.2, "formation_energy_eV_per_atom": -3.03, "structure_is_from": "the Materials Project"}], "energy_above_that_mixture_meV_per_atom": 3}, "structure": {"cell": {"a": 6.121, "b": 6.614, "c": 11.86, "alpha": 88.56, "beta": 78.31, "gamma": 64.07}, "sites": [["Ba", "1a", 0, 0, 0], ["Sb", "1a", 0.0271, 0.3914, 0.6922], ["Sb", "1a", 0.7293, 0.6287, 0.2298], ["Cl", "1a", -0.0246, 0.101, 0.6104], ["Cl", "1a", 0.0567, 0.4671, 0.0559], ["Cl", "1a", 0.0774, 0.6838, 0.7907], ["Cl", "1a", 0.3225, 0.1216, 0.8001], ["Cl", "1a", 0.3991, 0.8176, 0.3829], ["Cl", "1a", 0.3638, 0.3505, 0.5449], ["Cl", "1a", 0.509, 0.9149, 0.095], ["Cl", "1a", 0.5431, 0.4066, 0.1731], ["Cl", "1a", 0.7017, 0.4182, 0.8614], ["Cl", "1a", 0.7296, 0.6725, 0.6086], ["Cl", "1a", 0.9167, 0.8673, 0.2607], ["Cl", "1a", 0.9682, 0.3446, 0.334]], "relaxed_in": "r²SCAN+rVV10", "before_relaxation": {"source": "a calculated one from the Open Quantum Materials Database", "space_group": "P1", "cell": {"a": 6.334, "b": 6.763, "c": 11.892, "alpha": 86.31, "beta": 76.66, "gamma": 63.72}, "sites": [["Ba", "1a", 0, 0, 0], ["Sb", "1a", 0.111, 0.3764, 0.6962], ["Sb", "1a", 0.7367, 0.6335, 0.2383], ["Cl", "1a", 0.0051, 0.1132, 0.6352], ["Cl", "1a", 0.0724, 0.492, 0.0659], ["Cl", "1a", 0.2206, 0.6292, 0.7806], ["Cl", "1a", 0.3721, 0.0899, 0.814], ["Cl", "1a", 0.4051, 0.7986, 0.3933], ["Cl", "1a", 0.4526, 0.2784, 0.5426], ["Cl", "1a", 0.517, 0.9207, 0.104], ["Cl", "1a", 0.5701, 0.4108, 0.1751], ["Cl", "1a", 0.7754, 0.4474, 0.869], ["Cl", "1a", 0.8508, 0.6716, 0.6047], ["Cl", "1a", 0.9043, 0.8775, 0.2714], ["Cl", "1a", 0.9731, 0.3467, 0.3421]]}}, "notes_on_the_results": {"notes": ["DFT reaches this structure both by itself and after a learned potential has taken the relaxation's first steps. No distortion of lower symmetry was looked for, except any that an order of spins or orbitals brings, so the crystal may be unstable against one.", "The crystal's relaxation moved far from the starting structure.", "Through its 9 Cl, Ba shares a face with 1 Sb, edges with 2 Sb, and corners with 4 Ba and 2 Sb. Through its 6 Cl, Sb1 shares an edge with 1 Ba, and a corner with 1 Ba. Through its 6 Cl, Sb2 shares a face with 1 Ba, an edge with 1 Ba, and a corner with 1 Ba.", "The strongest bonds, judged by their lengths, form layers, and the shortest contact between those is Cl–Cl at 3.27 Å.", "No moments survive from a start with parallel spins.", "The band gap is indirect, from the zone-boundary point k = (0, 0.5, 0) to Γ. The least direct gap lies at Γ. Here k is in the reciprocal axes of the conventional cell."]}, "run_times": {"relaxation_and_ground_state": ["The learned potential PET-MAD, first guess at the structure, which DFT may not use (15 atoms): 14 s on 4 vCPUs (AMD EPYC).", "r²SCAN+rVV10 single point, 2 runs (15 atoms, 24 k-points, spin-polarised): 10 to 11 s each on 16 vCPUs (Intel Xeon).", "r²SCAN+rVV10 single point (15 atoms, 18 k-points): 12 s on 4 vCPUs (Intel Xeon).", "r²SCAN+rVV10 relaxation, 4 runs (15 atoms): from 12 s (18 k-points, 7 steps) to 29 s (108 k-points, 2 steps) on 16 vCPUs (Intel Xeon), summing to 80 s.", "r²SCAN+rVV10 single point with band energies, 2 runs (15 atoms, 24 k-points): 18 s (bands at 29 k-points) and 37 s (bands at 113 k-points) on 16 vCPUs (Intel Xeon).", "r²SCAN+rVV10+SOC single point with band energies (15 atoms, 18 k-points, bands at 12 k-points): 23 s on 16 vCPUs (Intel Xeon).", "Together these used 49 vCPU-minutes."]}}